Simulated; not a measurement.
{"formula": "SrCa2SnSe4", "space_group": "P2/m", "property": "Bader charges", "method": {"name": "r²SCAN+rVV10, with Bader's analysis of the density", "program": "our DFT code", "known_error": "In our tests on over 100 crystals, our DFT code's and VASP's mean charges of an element differed by 0.01 e in the median, and by about 0.3 e at most, in perchlorates, where our DFT code's match a calculation with all the electrons."}, "notes": ["Sites are numbered by element in the order of the structure's list, and are given only where an element's atoms differ by 0.05 e or more.", "A Bader charge is not an oxidation state: in a salt it's usually smaller, and in an alloy it also counts how the atoms share the space.", "Our own script averages the atoms' charges, and gives any maximum of the density on a bond between two like atoms of a non-metal or metalloid to those atoms.", "The values leave out spin–orbit coupling.", "The remaining notes are on the crystal's structure and ground state.", "The gap in r²SCAN+rVV10 is typically 20 to 30% too narrow, by our tests."], "values": {"mean_charges_e": {"Sr": 1.49, "Ca": 1.5, "Sn": 0.96, "Se": -1.36}, "charges_of_unlike_sites_e": {"Se1": -1.32, "Se2": -1.4}, "mean_basin_volumes_Å3": {"Sr": 18.9, "Ca": 14.1, "Sn": 24.2, "Se": 37.1}}, "structure": {"cell": {"a": 7.366, "b": 4.256, "c": 7.42, "beta": 109.37}, "sites": [["Sr", "1a", 0, 0, 0], ["Ca", "1f", 0, 0.5, 0.5], ["Ca", "1g", 0.5, 0, 0.5], ["Sn", "1e", 0.5, 0.5, 0], ["Se", "2m", 0.2496, 0, 0.7401], ["Se", "2n", 0.2567, 0.5, 0.2617]], "relaxed_in": "r²SCAN+rVV10", "starting_structure": "a calculated one from the Alexandria database"}, "ground_state": {"method": "r²SCAN+rVV10", "program": "our DFT code", "energy_above_hull_meV_per_atom": 42, "magnetic_order": "none"}, "run_times": {"this_property": ["Our DFT code, r²SCAN+rVV10 single point with Bader charges (8 atoms, 168 k-points): 30 s on 4 vCPUs (AMD EPYC)."]}}